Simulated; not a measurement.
{"formula": "CsAgUS3", "space_group": "Cmcm", "property": "band gap", "method": {"name": "HSE06, without phonons or spin–orbit coupling", "program": "dft", "known_error": "We have no test on such magnets, and in our tests on four magnetic dioxides of actinides HSE06 missed the measured gap by 0.3 eV on average."}, "notes": ["The least direct gap is taken within one spin.", "HSE06 with spin–orbit coupling isn't set up here for magnets.", "Spin–orbit coupling, which is left out, splits a partly filled f shell, and may change this gap markedly.", "Coordinates of k are in the reciprocal axes of the conventional cell.", "The remaining notes are on the crystal's structure and ground state.", "A partly filled 5f shell has several states in r²SCAN, and a calculation can end in one that is up to 0.1 eV per atom above the lowest, with another gap and another ranking of the magnetic orders.", "The ground state's moments on uranium are the spins alone, without the orbital moments that spin–orbit coupling brings. The real moments on uranium, and their order, may be quite different, or they may vanish.", "r²SCAN puts the filled 5f levels of uranium too high and the empty ones too low, so the real gap may be much wider than r²SCAN's.", "The ground state's two gaps alone don't show whether spin–orbit coupling has inverted the bands.", "r²SCAN+rVV10 can choose the wrong magnetic order, or give one to a crystal that really has none."], "caution": "Some of these results are doubtful; see the notes after them.", "structure": {"cell": {"a": 4.098, "b": 15.137, "c": 10.534}, "sites": [["Cs", "4c", 0, 0.2593, 0.25], ["Ag", "4c", 0, 0.5461, 0.25], ["U", "4a", 0, 0, 0], ["S", "4c", 0, 0.9464, 0.25], ["S", "8f", 0, 0.3816, 0.5393]], "relaxed_in": "r²SCAN+rVV10", "starting_structure": "a measured one from the Crystallography Open Database"}, "values": {"band_gap_eV": 2.24, "gap_type": "indirect", "valence_top_at": "Γ", "conduction_bottom_at": "zone-boundary point k = (0.5, 0.5, 0)", "least_direct_gap_eV": 2.38, "least_direct_gap_at": "zone-boundary point k = (0.5, 0.5, 0)", "band_gap_with_spin_orbit_eV": null}, "ground_state": {"method": "r²SCAN+rVV10", "program": "dft", "energy_above_hull_meV_per_atom": 0, "band_gap_eV": 0.38, "band_gap_with_spin_orbit_eV": 0.08, "magnetic_order": "ferromagnetic", "kind_of_order_is_decided_in_this_method": false}, "notes_on_the_results": {"notes": ["Both edges belong to the majority spin.", "HSE06's state is the lower of two that were found with the d or f orbitals filled differently, by 6 meV per atom.", "The remaining notes are on the crystal's structure and ground state.", "The magnetic order is undecided, since the lowest states are too close to rank with confidence."]}, "run_times": {"this_property": ["HSE06 single point with band energies, 2 runs (12 atoms, 24 k-points, bands at 4 k-points, spin-polarised): 11 to 12 min each on 16 vCPUs (AMD EPYC).", "PBEsol+U single point, 2 runs (12 atoms, 10 k-points, spin-polarised): 45 s to 2.5 min each on 4 vCPUs (Intel Xeon).", "PBEsol+U search for the lowest filling of the orbitals (12 atoms, 10 k-points, spin-polarised, light settings): 9.6 min on 4 vCPUs (Intel Xeon).", "Together these used 6.9 vCPU-hours."]}}